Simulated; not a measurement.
{"formula": "Sr4V3O10", "space_group": "I4/mmm", "property": "surface energy and work function", "of": {"face": "(1 0 1)", "terminations": ["O, with VO at 0.26 Å, O at 0.52 Å, VO at 0.78 Å, O at 1.05 Å and Sr at 1.39 Å beneath it as cut", "VO, with O at 0.27 Å and Sr at 0.60 Å beneath it as cut"]}, "method": {"name": "r²SCAN on a slab", "program": "dft", "known_error": "In our r²SCAN tests on four faces of Fe and Ni, work functions were 0.25 to 1.0 eV too low, and Fe's mean surface energy matched measurement; other magnets' are untested."}, "notes": ["The slab was started in the crystal's magnetic order, and no other was tried at the face.", "The surface stress is rough: in our test on one face of a metal, it went from 0.8 to 1.9 N/m with the mesh and the thickness.", "The moments are sizes, for each element's outermost atoms, however deep those lie. Each is within a sphere whose radius is about 0.4 of its atom's shortest bond, so a change in that bond at the face changes the value by that alone.", "The cut breaks 25.9 Sr–O (2.64 to 2.72 Å) and 7.4 V–O (1.92 to 1.97 Å) bonds per nm², for the two new faces together.", "The slab's two sides differ, so its energy and stress are their means, and any pair of numbers is in the order of the terminations.", "The slab's atoms weren't shaken in DFT, so any distortion that orders the orbitals at the face may have been missed. In our tests with a U on six faces whose ions have a choice of orbitals, shaking lowered two surface energies, by 12 and 23%.", "The slab is bare and stoichiometric. A learned potential (PET-OMat) chose its cut and starting positions, from which r²SCAN relaxed it, with its middle held. A reconstruction may have been missed, and no other thickness was tried.", "The remaining notes are on the crystal's structure and ground state.", "Without a U, r²SCAN can turn an insulating oxide or halide with moments into a metal.", "r²SCAN can give a metal moments that are too large, or that the real one lacks, and can choose the wrong order."], "caution": "Some of these results are doubtful; see the notes after them.", "structure": {"cell": {"a": 3.83, "c": 27.954}, "sites": [["Sr", "4e", 0, 0, 0.2975], ["Sr", "4e", 0, 0, 0.4316], ["V", "2a", 0, 0, 0], ["V", "4e", 0, 0, 0.1386], ["O", "4c", 0, 0.5, 0], ["O", "4e", 0, 0, 0.068], ["O", "4e", 0, 0, 0.2084], ["O", "8g", 0, 0.5, 0.1377]], "relaxed_in": "r²SCAN", "starting_structure": "a calculated one from the Materials Project", "slab": {"atoms": 51, "thickness_A": 11.4, "surface_cell": {"a": 3.83, "b": 14.24, "gamma": 97.7}}}, "values": {"mean_surface_energy_J_per_m2": 1.24, "work_function_eV": [4.07, 2.39], "mean_tensile_surface_stress_averaged_over_directions_N_per_m": 1.6, "outer_atoms_move_out_from_slab_middle_A": [{"O": 0.12}, {"V": -0.04, "O": 0.19}], "moment_within_spheres_of_topmost_atoms_μB": [{"V": 0.3}, {"V": 1.06}], "their_moment_within_spheres_in_the_crystal_μB": [{"V": 0.72}, {"V": 0.85}]}, "ground_state": {"method": "r²SCAN", "program": "dft", "energy_above_hull_meV_per_atom": 0, "magnetic_order": "ferromagnetic", "kind_of_order_is_decided_in_this_method": false}, "notes_on_the_results": {"notes": ["The final run, on a finer mesh than the relaxation's, leaves forces of up to 0.15 eV/Å, so the moves are rough.", "In r²SCAN+U (U = 1 eV on V) the crystal is a metal. Here it's relaxed and cut without the U, which our slabs keep only for closed shells, or for magnets with a clear gap. The slab's d or f electrons may still have settled in other orbitals than the crystal's, which isn't checked directly.", "Another cut of this face gives 1.27 J/m², as the mean of its two sides.", "The remaining notes are on the crystal's structure and ground state.", "Two compounds that might be among its lowest competing phases, Sr₁₆V₁₂O₃₉ (from the Materials Project, space group P1, with 67 atoms in its primitive cell) and Sr₂₀V₁₅O₄₉ (from the Materials Project, space group I4, with 84 atoms in its primitive cell), went uncalculated, so the energy above the hull may be too low.", "The magnetic order is undecided, since the lowest states are too close to rank with confidence.", "The V ions lie on a symmetry axis and, by a rough count from the net moment, may have their d level partly filled, and no run started from a Jahn–Teller distortion that alternates from ion to ion. So r²SCAN could have missed a gap that needs such a distortion, or an order of the orbitals or charges."]}, "run_times": {"this_property": ["The learned potential PET-OMat, first guess at the structure, which DFT may not use (17 atoms): 10 s on 4 vCPUs (AMD EPYC).", "The learned potential PET-OMat, screening and relaxations of candidate slabs, 4 runs: from 64 s (at most 96 atoms, 1 face) to 6.1 min (at most 171 atoms, 4 faces) on 16 vCPUs (AMD EPYC), summing to 13 min.", "r²SCAN relaxation in a fixed cell, 4 runs (spin-polarised, cell with vacuum): from 88 s (17 atoms, 100 k-points, 7 steps) to 44 min (51 atoms, 30 k-points, 10 steps) on 16 vCPUs (AMD EPYC), summing to 1.9 h.", "r²SCAN relaxation in a fixed cell (51 atoms, 30 k-points, spin-polarised, cell with vacuum, 20 steps): 3.4 h on 32 vCPUs (AMD EPYC).", "r²SCAN single point, 8 runs (spin-polarised): from 37 s (17 atoms, 225 k-points, cell with vacuum) to 31 min (51 atoms, 60 k-points, cell with vacuum) on 16 vCPUs, summing to 98 min.", "r²SCAN relaxation in a fixed cell, with its SCF unconverged (51 atoms, 30 k-points, spin-polarised, cell with vacuum): 27 min on 16 vCPUs (AMD EPYC).", "Together these used 177 vCPU-hours.", "These runs were for 5 cuts of its faces together."]}}